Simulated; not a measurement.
{"material": "Mo(110) on Li₃PO₄(110) (lithiophosphate structure)", "family": "metal films on oxides and halides", "design": {"metal": "Mo(110)", "substrate": "Li3PO4(110)"}, "interface": "Mo(110) on Li₃PO₄(110) (lithiophosphate structure)", "metal_structure": "bcc", "model": "A clean film on a clean face, at 0 K. It is strained to a common cell with at least six of its atoms to a layer, and never to a smaller one or a multiple of that, even where the two lattices match, so it usually meets the face at many different sites. The work of adhesion is the work to part them, or twice the metal's surface energy if that is less. The contact angle follows from it by the Young–Dupré equation.", "method": "r²SCAN+rVV10 with PAW at 450 eV, in the DFT code. The learned potential PET-MAD searched for the face's reconstruction and the film's placing, and DFT relaxed the lowest that it found, with the ceramic's lower half held and the film's outer layers rigid. There is no dipole correction. Each material's crystal and surface energy, and an insulator's band edges, were calculated once beforehand, and aren't among this design's timed runs.", "check_against_measurements": {"summary": "The work of adhesion was compared with published wetting, mostly read at second hand (Harding 1970, Ogino 1973, Li 1992, Gladkikh 2015, and others). Nearly all is of liquid drops, whose works were divided by 0.78, the median ratio of the liquids' measured tensions to the calculated surface energies. On 46 pairs, changes were 0.73 J/m² off, against 0.84 for predicting none, but changes of substrate alone were no better than predicting none, and Fe, Co and Ni on silica came out about 1 J/m² too low. So the least change is supported only for a change of metal. A single contact angle, fitted to all pairs, does better, at 0.60. Pairs that reacted in the laboratory were left out, though some are allowed here, such as Ti on MgO. The angle was not scored, and the height and the barrier are unchecked. Three pairs that were found later, on Y₂O₃ and BaTiO₃, were missed by 0.4 to 0.6 J/m², and leave those figures nearly as they are. Only 16 of the listed crystals were compared, so the rest are unchecked, as are films of Sb, Bi and compounds.", "properties": {"work of adhesion": {"bar": "missed, with an error in a change of 0.73 J/m² where at most 0.45 was allowed, and 73% of signs right where 80% were needed", "least_change_taken_as_resolved": "0.8 J/m²"}}, "failed": {"a work of adhesion's change between two substrates": "an error in a change of 0.68 J/m², against a bar of 0.45 and 0.60 for predicting no change"}}, "work_of_adhesion_J_per_m2": 0.58, "work_to_part_J_per_m2": 0.58, "work_to_part_before_sides_relax_J_per_m2": 0.8, "work_to_part_by_PET_MAD_J_per_m2": 0.2, "given_back_as_sides_relax_J_per_m2": {"film": 0.13, "ceramic": 0.09}, "contact_angle_degrees": 146, "metal_surface_energy_J_per_m2": 3.37, "ceramic_surface_energy_mean_of_both_faces_J_per_m2": 0.68, "first_layer_above_highest_ceramic_atom_angstrom": 2.39, "first_layer_to_nearest_ceramic_atom": {"Mo–Li": {"least_angstrom": 2.72, "mean_angstrom": 3.16, "film_atoms": 11, "film_atoms_near_the_least": 6, "near_means_within_angstrom": 0.35}, "Mo–O": {"least_angstrom": 2.3, "mean_angstrom": 3.2, "film_atoms": 11, "film_atoms_near_the_least": 2, "near_means_within_angstrom": 0.35}, "Mo–P": {"least_angstrom": 3.42, "mean_angstrom": 4.19, "film_atoms": 11, "film_atoms_near_the_least": 2, "near_means_within_angstrom": 0.35}}, "in_the_top_angstrom_of_a_cell_of_the_bare_face": "3 Li and 3 O", "area_angstrom2": 76.8, "film_principal_strains": [0.0394, -0.0385], "angle_as_laid_between_film_shortest_in_plane_bond_and_face_shortest_repeat_degrees": 15.4, "k_mesh": [3, 3, 1], "electron_barrier_with_HSE06_edges_eV": 4.16, "ceramic_HSE06_gap_on_its_mesh_eV": 8.09, "barrier_range_over_the_middle_atoms_eV": 0.32, "barrier_definition": "The bulk's HSE06 conduction edge, lined up on the electrostatic potential at the slab's middle atoms, less the slab's r²SCAN+rVV10 Fermi level. The range is the span of those atoms' line-ups. That span is between single sites of a thin, relaxed slab, and isn't the mean's error. In 173 test designs the innermost atoms alone moved the mean by at most about 0.25 eV.", "bulk_HSE06_and_r2SCAN_edges_seconds_on_16_CPUs": 37, "crystals": ["Li₃PO₄ is indexed in Pmn21, with a = 6.056 Å, b = 5.193 Å, c = 4.814 Å, as DFT relaxed it. It started from the Crystallography Open Database's entry 9012500, which PET-MAD relaxed first."], "structure_relaxed_by_PET_MAD": {"cell_angstrom": [[-7.978, 0.0, 0.0], [0.0, -9.628, 0.0], [0.0, 0.0, 30.805]], "elements": ["Li", "Li", "O", "O", "Li", "Li", "O", "O", "Li", "Li", "O", "O", "P", "P", "O", "O", "O", "O", "P", "P", "O", "O", "Li", "Li", "O", "O", "Li", "Li", "O", "O", "Li", "Li", "Li", "Li", "O", "O", "Li", "Li", "O", "O", "Li", "Li", "O", "O", "P", "P", "O", "O", "O", "O", "P", "P", "O", "O", "Li", "Li", "O", "O", "Li", "Li", "O", "O", "Li", "Li", "Li", "Li", "O", "O", "Li", "Li", "O", "O", "Li", "Li", "O", "O", "P", "P", "O", "O", "O", "O", "P", "P", "O", "O", "Li", "Li", "O", "O", "Li", "Li", "O", "O", "Li", "Li", "Mo", "Mo", "Mo", "Mo", "Mo", "Mo", "Mo", "Mo", "Mo", "Mo", "Mo", "Mo", "Mo", "Mo", "Mo", "Mo", "Mo", "Mo", "Mo", "Mo", "Mo", "Mo", "Mo", "Mo", "Mo", "Mo", "Mo", "Mo", "Mo", "Mo", "Mo", "Mo", "Mo", "Mo", "Mo", "Mo", "Mo", "Mo", "Mo", "Mo", "Mo", "Mo", "Mo", "Mo"], "positions_angstrom": [[-0.429, -2.452, 5.5], [-0.429, -7.266, 5.5], [-0.697, -4.318, 5.542], [-0.697, -9.132, 5.542], [-6.888, -0.051, 5.764], [-6.888, -4.865, 5.764], [-6.638, -1.911, 5.896], [-6.638, -6.725, 5.896], [-3.347, -2.441, 6.387], [-3.347, -7.255, 6.387], [-3.081, -4.286, 6.429], [-3.081, -9.1, 6.429], [-1.663, -0.01, 6.629], [-1.663, -4.824, 6.629], [-1.699, -1.566, 6.589], [-1.699, -6.38, 6.589], [-6.134, -3.981, 7.226], [-6.134, -8.795, 7.226], [-6.155, -2.438, 7.259], [-6.155, -7.252, 7.259], [-4.726, -1.925, 7.559], [-4.726, -6.739, 7.559], [-4.468, -9.62, 7.633], [-4.468, -4.806, 7.633], [-1.143, -4.382, 8.03], [-1.143, -9.196, 8.03], [-1.027, -2.399, 8.252], [-1.027, -7.213, 8.252], [-7.118, -1.965, 8.376], [-7.118, -6.779, 8.376], [-7.283, -9.622, 8.583], [-7.283, -4.808, 8.583], [-3.927, -2.409, 9.32], [-3.927, -7.223, 9.32], [-4.097, -4.366, 9.508], [-4.097, -9.18, 9.508], [-2.206, -0.006, 9.596], [-2.206, -4.82, 9.596], [-2.061, -1.944, 9.834], [-2.061, -6.758, 9.834], [-6.733, -2.415, 10.225], [-6.733, -7.229, 10.225], [-6.485, -4.346, 10.342], [-6.485, -9.16, 10.342], [-5.052, -0.046, 10.616], [-5.052, -4.86, 10.616], [-5.071, -1.589, 10.638], [-5.071, -6.403, 10.638], [-1.548, -3.997, 11.192], [-1.567, -8.809, 11.2], [-1.571, -2.456, 11.207], [-1.581, -7.267, 11.212], [-0.141, -1.934, 11.494], [-0.144, -6.762, 11.491], [-7.878, -0.002, 11.591], [-7.871, -4.836, 11.571], [-4.56, -4.351, 11.997], [-4.571, -9.165, 12.003], [-4.404, -2.417, 12.209], [-4.409, -7.225, 12.225], [-2.522, -1.973, 12.328], [-2.53, -6.768, 12.33], [-2.706, -0.02, 12.504], [-2.688, -4.8, 12.525], [-7.304, -2.407, 13.215], [-7.321, -7.22, 13.218], [-7.456, -4.384, 13.41], [-7.492, -9.172, 13.464], [-5.6, -9.622, 13.542], [-5.563, -4.83, 13.529], [-5.481, -1.958, 13.827], [-5.478, -6.776, 13.85], [-2.068, -2.41, 14.176], [-2.157, -7.22, 14.195], [-1.842, -4.333, 14.336], [-1.915, -9.168, 14.272], [-0.483, -0.022, 14.57], [-0.407, -4.86, 14.549], [-0.426, -1.565, 14.63], [-0.47, -6.4, 14.569], [-4.768, -4.004, 15.104], [-4.984, -8.817, 15.225], [-4.818, -2.461, 15.126], [-4.976, -7.274, 15.221], [-3.445, -1.85, 15.313], [-3.562, -6.769, 15.495], [-3.258, 0.022, 15.556], [-3.15, -4.904, 15.623], [-7.796, -4.35, 15.881], [-7.991, -9.094, 15.936], [-7.664, -2.512, 16.07], [-7.811, -7.215, 16.088], [-5.732, -2.03, 16.338], [-5.971, -6.732, 16.311], [-6.252, -0.148, 16.217], [-6.023, -4.814, 16.261], [-7.294, -13.726, 18.701], [-9.346, -15.503, 18.704], [-7.992, -11.053, 18.794], [-10.165, -12.802, 18.72], [-12.231, -14.479, 18.738], [-6.37, -16.382, 18.521], [-8.586, -8.425, 18.629], [-10.861, -10.247, 18.727], [-5.116, -11.951, 18.468], [-11.487, -7.614, 18.69], [-5.692, -9.293, 18.838], [-5.754, -14.129, 20.78], [-7.926, -15.899, 20.819], [-6.47, -11.526, 20.805], [-8.65, -13.274, 20.832], [-10.825, -15.014, 20.83], [-5.015, -7.11, 20.81], [-7.191, -8.841, 20.832], [-9.369, -10.623, 20.848], [-11.553, -12.382, 20.853], [-10.098, -8.021, 20.816], [-12.277, -9.786, 20.854], [-7.199, -13.7, 23.082], [-9.374, -15.45, 23.082], [-7.924, -11.074, 23.082], [-10.1, -12.824, 23.082], [-12.276, -14.575, 23.082], [-6.473, -16.326, 23.082], [-8.649, -8.448, 23.082], [-10.825, -10.199, 23.082], [-5.023, -11.949, 23.082], [-11.55, -7.573, 23.082], [-5.748, -9.323, 23.082], [-5.748, -14.137, 25.305], [-7.924, -15.888, 25.305], [-6.473, -11.512, 25.305], [-8.649, -13.262, 25.305], [-10.825, -15.013, 25.305], [-5.023, -7.135, 25.305], [-7.199, -8.886, 25.305], [-9.374, -10.636, 25.305], [-11.55, -12.387, 25.305], [-10.1, -8.01, 25.305], [-12.276, -9.761, 25.305]]}, "structure_relaxed_by_DFT": {"cell_angstrom": [[-7.978, 0.0, 0.0], [0.0, -9.628, 0.0], [0.0, 0.0, 30.805]], "elements": ["Li", "Li", "O", "O", "Li", "Li", "O", "O", "Li", "Li", "O", "O", "P", "P", "O", "O", "O", "O", "P", "P", "O", "O", "Li", "Li", "O", "O", "Li", "Li", "O", "O", "Li", "Li", "Li", "Li", "O", "O", "Li", "Li", "O", "O", "Li", "Li", "O", "O", "P", "P", "O", "O", "O", "O", "P", "P", "O", "O", "Li", "Li", "O", "O", "Li", "Li", "O", "O", "Li", "Li", "Li", "Li", "O", "O", "Li", "Li", "O", "O", "Li", "Li", "O", "O", "P", "P", "O", "O", "O", "O", "P", "P", "O", "O", "Li", "Li", "O", "O", "Li", "Li", "O", "O", "Li", "Li", "Mo", "Mo", "Mo", "Mo", "Mo", "Mo", "Mo", "Mo", "Mo", "Mo", "Mo", "Mo", "Mo", "Mo", "Mo", "Mo", "Mo", "Mo", "Mo", "Mo", "Mo", "Mo", "Mo", "Mo", "Mo", "Mo", "Mo", "Mo", "Mo", "Mo", "Mo", "Mo", "Mo", "Mo", "Mo", "Mo", "Mo", "Mo", "Mo", "Mo", "Mo", "Mo", "Mo", "Mo"], "positions_angstrom": [[-0.429, -2.452, 5.5], [-0.429, -7.266, 5.5], [-0.697, -4.318, 5.542], [-0.697, -9.132, 5.542], [-6.888, -0.051, 5.764], [-6.888, -4.865, 5.764], [-6.638, -1.911, 5.896], [-6.638, -6.725, 5.896], [-3.347, -2.441, 6.387], [-3.347, -7.255, 6.387], [-3.081, -4.286, 6.429], [-3.081, -9.1, 6.429], [-1.663, -0.01, 6.629], [-1.663, -4.824, 6.629], [-1.699, -1.566, 6.589], [-1.699, -6.38, 6.589], [-6.134, -3.981, 7.226], [-6.134, -8.795, 7.226], [-6.155, -2.438, 7.259], [-6.155, -7.252, 7.259], [-4.726, -1.925, 7.559], [-4.726, -6.739, 7.559], [-4.468, -9.62, 7.633], [-4.468, -4.806, 7.633], [-1.143, -4.382, 8.03], [-1.143, -9.196, 8.03], [-1.027, -2.399, 8.252], [-1.027, -7.213, 8.252], [-7.118, -1.965, 8.376], [-7.118, -6.779, 8.376], [-7.283, -9.622, 8.583], [-7.283, -4.808, 8.583], [-3.927, -2.409, 9.32], [-3.927, -7.223, 9.32], [-4.097, -4.366, 9.508], [-4.097, -9.18, 9.508], [-2.206, -0.006, 9.596], [-2.206, -4.82, 9.596], [-2.061, -1.944, 9.834], [-2.061, -6.758, 9.834], [-6.733, -2.415, 10.225], [-6.733, -7.229, 10.225], [-6.485, -4.346, 10.342], [-6.485, -9.16, 10.342], [-5.052, -0.046, 10.616], [-5.052, -4.86, 10.616], [-5.071, -1.589, 10.638], [-5.071, -6.403, 10.638], [-1.551, -3.999, 11.189], [-1.568, -8.811, 11.196], [-1.571, -2.457, 11.207], [-1.581, -7.268, 11.214], [-0.14, -1.936, 11.488], [-0.145, -6.76, 11.486], [-7.88, -0.003, 11.599], [-7.873, -4.835, 11.578], [-4.558, -4.348, 11.992], [-4.569, -9.163, 11.999], [-4.407, -2.413, 12.219], [-4.413, -7.226, 12.231], [-2.521, -1.97, 12.324], [-2.53, -6.767, 12.33], [-2.71, -0.017, 12.522], [-2.691, -4.801, 12.543], [-7.308, -2.412, 13.228], [-7.323, -7.226, 13.23], [-7.456, -4.383, 13.401], [-7.495, -9.168, 13.452], [-5.605, -9.629, 13.546], [-5.568, -4.833, 13.528], [-5.489, -1.957, 13.807], [-5.483, -6.775, 13.828], [-2.066, -2.407, 14.177], [-2.162, -7.222, 14.212], [-1.839, -4.323, 14.325], [-1.916, -9.162, 14.267], [-0.483, -0.017, 14.566], [-0.406, -4.854, 14.546], [-0.427, -1.561, 14.619], [-0.474, -6.394, 14.566], [-4.762, -4.008, 15.074], [-4.98, -8.82, 15.202], [-4.823, -2.464, 15.109], [-4.984, -7.276, 15.206], [-3.449, -1.849, 15.283], [-3.572, -6.76, 15.482], [-3.256, 0.014, 15.582], [-3.149, -4.885, 15.627], [-7.794, -4.337, 15.876], [-7.987, -9.086, 15.927], [-7.698, -2.492, 16.095], [-7.836, -7.208, 16.1], [-5.737, -2.044, 16.316], [-5.986, -6.746, 16.291], [-6.242, -0.146, 16.22], [-6.014, -4.819, 16.233], [-7.288, -13.727, 18.703], [-9.351, -15.47, 18.719], [-7.974, -11.07, 18.817], [-10.156, -12.826, 18.714], [-12.237, -14.511, 18.743], [-6.361, -16.367, 18.565], [-8.587, -8.454, 18.654], [-10.834, -10.217, 18.755], [-5.12, -11.941, 18.512], [-11.479, -7.557, 18.693], [-5.686, -9.312, 18.846], [-5.754, -14.14, 20.806], [-7.905, -15.896, 20.825], [-6.468, -11.531, 20.835], [-8.662, -13.271, 20.842], [-10.815, -15.009, 20.841], [-4.995, -7.119, 20.835], [-7.19, -8.858, 20.851], [-9.369, -10.64, 20.855], [-11.556, -12.394, 20.84], [-10.084, -8.0, 20.814], [-12.263, -9.774, 20.854], [-7.192, -13.7, 23.058], [-9.368, -15.451, 23.058], [-7.917, -11.075, 23.058], [-10.093, -12.825, 23.058], [-12.269, -14.576, 23.058], [-6.467, -16.326, 23.058], [-8.642, -8.449, 23.058], [-10.818, -10.199, 23.058], [-5.016, -11.95, 23.058], [-11.544, -7.574, 23.058], [-5.741, -9.324, 23.058], [-5.741, -14.138, 25.281], [-7.917, -15.889, 25.281], [-6.467, -11.512, 25.281], [-8.642, -13.263, 25.281], [-10.818, -15.014, 25.281], [-5.016, -7.136, 25.281], [-7.192, -8.886, 25.281], [-9.368, -10.637, 25.281], [-11.544, -12.388, 25.281], [-10.093, -8.011, 25.281], [-12.269, -9.762, 25.281]]}, "run_times": ["search of a film's placings with PET-MAD (140 atoms): 116 s on 16 vCPUs (Intel Xeon).", "r²SCAN+rVV10 relaxation of a slab, 5 runs (44 to 140 atoms): 54 to 277 s each on 16 vCPUs (AMD EPYC, Intel Xeon).", "r²SCAN+rVV10 levels of a slab (140 atoms): 80 s on 16 vCPUs (AMD EPYC)."]}